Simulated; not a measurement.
{"formula": "HoPO4", "space_group": "I4_1/amd", "property": "the electronic and static permittivities, Born charges and optical vibrations at Γ", "method": {"name": "the dielectric response, starting from the crystal as relaxed in PBE+D3", "program": "our DFT code", "run_in": "PBE+D3", "as_run": ["Our DFT code calculated the response to a field and the vibrations at Γ by perturbation theory in PBE+D3, for the relaxed crystal."], "by_quantity": ["birefringence: PBE+D3, of the electrons alone, at long wavelengths; in size", "refractive index: PBE+D3, of the electrons alone, at long wavelengths"], "in_general": "Perturbation theory gives the electronic permittivity and, except in most magnets, the Born charges. Where it can't take the ground state's functional, another stands in. Harmonic vibrations give the ions' part. Against measurements, r²SCAN's electronic permittivity was typically 5% off (HSE06's 2%), at worst 31% high or 66% low, and the top frequency 3%. Across 120 crystals, r²SCAN's static permittivity was typically 4% off below 20, and 21% above. Our DFT code gives the electrons' response and force constants. A repeat uses VASP. Our own scripts take slopes where runs give only forces or Berry phases, impose symmetry and sum rules, find the modes, and apply Gonze and Lee's formulas.", "caveats": ["Our PAW files hold the 4f electrons of Ho in the core, as those of a trivalent ion, so its 4f moments and levels are left out unless a method treats that shell by name."]}, "notes": ["Our DFT code calculated the response to a field and the vibrations at Γ by perturbation theory in PBE+D3, for the relaxed crystal."], "values": {"electronic_permittivity": 3.3, "static_permittivity": 9.0, "refractive_index": 1.817, "birefringence": 0.107, "lowest_optical_vibration_at_Γ_in_cm⁻¹": 109, "highest_vibration_at_Γ_without_the_longitudinal_shift_in_cm⁻¹": 1031, "highest_vibration_at_Γ_with_the_longitudinal_shift_in_cm⁻¹": 1154}, "structure": {"origin_choice": 2, "cell": {"a": 6.883, "c": 6.017}, "sites": [["Ho", "4a", 0, 0.75, 0.125], ["P", "4b", 0, 0.25, 0.375], ["O", "16h", 0, 0.074, 0.2138]], "relaxed_in": "PBE+D3", "starting_structure": "a measured one from the Crystallography Open Database"}, "notes_on_the_results": {"notes": ["Electronic permittivity ε∞, with the ions held: 3.17 in the plane of a and b and 3.56 along c, with a mean of 3.30. Well below the gap and above the vibrations, the mean gives a refractive index of 1.817, and the birefringence is 0.107, with the higher index for a field along c.", "Born charges in e, as means over directions: Ho +3.97, P +3.72 (principal values +3.37, +3.37 and +4.42), O −1.92 (principal values −2.95, −1.79 and −1.02).", "Static permittivity, with the ions free and the cell held: 8.58 in the plane of a and b and 9.89 along c, with a mean of 9.01. Of the 5.71 that the ions add to the mean, 2.72 comes from the vibration at 195 cm⁻¹ (kinetic energy 50% O, 34% Ho and 16% P), 1.70 from that at 260 cm⁻¹ (55% O, 35% Ho and 10% P) and 0.56 from that at 960 cm⁻¹ (59% O and 41% P). The polar vibrations' mean frequency, weighted by what each adds and taken over inverse squares, is 239 cm⁻¹.", "Optical vibrations at Γ, without the longitudinal shift, run from 109 to 1031 cm⁻¹, and number 33. The lowest one's kinetic energy is 100% O, and the highest one's 61% O and 39% P. With the field that a long polar wave brings, the highest frequency in any direction is 1154 cm⁻¹, and that vibration's kinetic energy is 53% O and 47% P."]}, "run_times": {"this_calculation": ["Our DFT code, PBE+D3 DFPT Γ-point phonons, permittivity and Born charges with their ground state (12 atoms, 4×4×4 k-mesh): 2.6 min on 4 vCPUs (Intel Xeon)."]}}